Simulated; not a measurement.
{"material": "amorphous Si₁₀Ge₆Te₄₉Se₃₅", "nominal_atomic_percent": {"Ge": 6.0, "Se": 35.0, "Si": 10.0, "Te": 49.0}, "how_its_cells_were_made": "A learned potential (a NEP) cooled 6 melts of about 100 atoms (starting temperature 1200 K) at 0.7 K/ps, under 0.3 GPa, and another, PET-MAD, annealed them. VASP, in r²SCAN+rVV10 without spin, then relaxed each glass's atoms and volume at 0 K. The melts were cooled under a load, which was chosen to bring six trial glasses near their measured densities. So fast a quench leaves more disorder than a real glass has, and the composition may really crystallise or unmix.", "caution": "Some of these results are doubtful; see the notes after them.", "cell": "Number 2 of 6. One cell's values scatter about the glass's.", "atoms_in_the_cell": {"Ge": 6, "Se": 35, "Si": 10, "Te": 49}, "structure": {"method": "A learned potential's quench, last relaxed in r²SCAN+rVV10 by our DFT code.", "cubic_cell_side_angstrom": 15.037, "positions_angstrom": {"Ge": [[5.62, 10.15, 1.02], [14.64, 9.18, 7.21], [9.56, 12.48, 8.9], [12.38, 0.82, 7.06], [8.84, 0.72, 2.34], [5.9, 8.58, 7.11]], "Se": [[6.62, 9.43, 9.2], [10.53, 10.63, 13.38], [9.64, 6.9, 9.47], [13.8, 12.02, 12.25], [6.81, 12.36, 4.03], [14.33, 10.98, 8.72], [5.13, 9.15, 13.97], [12.08, 5.49, 4.13], [9.64, 10.27, 3.23], [1.27, 9.73, 5.6], [12.69, 8.53, 6.0], [14.24, 3.59, 11.55], [7.58, 1.02, 4.32], [0.56, 5.94, 5.74], [7.6, 13.07, 10.11], [12.76, 8.51, 11.17], [10.81, 1.98, 2.09], [6.46, 8.68, 2.72], [7.5, 1.28, 0.43], [9.66, 3.32, 6.13], [10.34, 10.2, 9.03], [12.73, 5.02, 7.59], [14.08, 1.11, 8.75], [0.27, 7.55, 8.8], [8.59, 3.67, 12.33], [11.55, 13.09, 10.1], [1.44, 9.51, 11.63], [7.31, 11.72, 0.42], [13.03, 2.11, 5.16], [9.93, 13.66, 2.06], [3.49, 7.13, 4.11], [4.8, 10.27, 5.85], [4.28, 6.8, 7.4], [14.07, 9.41, 14.53], [14.99, 7.98, 2.69]], "Si": [[6.0, 14.5, 3.8], [0.37, 10.76, 13.26], [14.69, 9.25, 10.2], [11.81, 3.93, 5.8], [12.65, 10.11, 12.8], [8.4, 12.03, 2.43], [4.54, 9.18, 3.86], [8.71, 8.72, 8.47], [1.31, 7.71, 4.52], [13.32, 6.35, 5.84]], "Te": [[1.3, 14.41, 3.69], [0.52, 5.74, 11.81], [3.11, 1.76, 1.74], [8.21, 8.14, 6.06], [3.77, 12.16, 8.59], [7.71, 1.42, 11.3], [9.35, 13.33, 6.48], [12.05, 5.72, 13.69], [6.36, 5.53, 11.02], [3.21, 7.66, 0.07], [0.5, 13.21, 6.06], [4.13, 14.59, 5.4], [10.13, 14.9, 13.28], [5.21, 14.84, 1.38], [9.97, 2.42, 14.61], [0.19, 0.31, 14.76], [6.06, 2.67, 7.61], [2.23, 14.08, 9.87], [3.26, 5.38, 13.52], [5.82, 4.27, 14.41], [13.78, 11.58, 3.07], [7.77, 5.15, 8.7], [11.64, 0.46, 11.0], [3.96, 6.66, 9.92], [1.15, 0.56, 7.38], [13.73, 14.32, 2.51], [4.21, 3.26, 3.69], [8.04, 5.0, 3.07], [0.68, 6.12, 1.06], [10.34, 1.98, 8.3], [9.33, 8.5, 12.45], [2.06, 12.2, 14.43], [11.53, 3.98, 11.53], [10.06, 5.52, 0.56], [8.12, 7.39, 14.57], [6.05, 13.62, 8.04], [11.71, 10.46, 1.71], [2.23, 4.32, 9.61], [12.06, 13.41, 6.15], [13.95, 2.7, 0.22], [3.38, 10.76, 2.28], [5.6, 5.19, 2.0], [5.53, 13.82, 12.64], [0.44, 3.64, 2.35], [5.26, 2.02, 10.25], [1.55, 1.36, 12.4], [3.41, 3.4, 7.19], [3.45, 12.23, 11.9], [4.2, 1.24, 13.13]]}}, "density": {"method": "The volume that VASP's r²SCAN+rVV10 gave after the learned potential's quench.", "known_error": "It was about 4% under the measured density in 32 chalcogenide glasses and films.", "g_per_cm3": 4.75}, "thermal_conductivity": {"method": "Calculated by the harmonic theory of Allen and Feldman, in r²SCAN+rVV10 without spin, by our plane-wave PAW DFT code. That relaxed the cell's atoms again at its volume, to 0.003 eV/Å, and found its force constants by perturbation theory, at 300 eV and Γ. They were interpolated to 4×4×4 wavevectors. The long-ranged forces of the Born charges are left out in this cell, and the levels there are smeared by 0.05 eV. A mode's diffusivity sums its couplings to the others by the heat flux, and we gave that sum's delta function a Gaussian's standard deviation of 0.32 meV, which is four spacings of the lower half of the modes. The modes have Bose–Einstein statistics, and the structure is frozen at every temperature. Anharmonicity, the long free paths of sound waves, any electrons' heat and a film's interfaces are left out.", "known_error": "It usually reads low, and it failed its check on changes. For about 35 chalcogenide glasses and films at room temperature, it gave a median of about 0.75 of the measured value, and 0.6 to 1.15 for eight in ten. Most bulk selenides read about 0.7, as did Ge₂Sb₂Te₅, the best-measured film, while one laboratory's films and two Te-rich glasses mostly read high. It followed the changes among bulk Ge–Ga–Se glasses, but among like tellurides it did worse than assuming none. Other temperatures are unchecked, and many such glasses soften or crystallise below 600 K.", "cautions": ["Some of these results are doubtful; see the notes after them."], "at_300_k_w_per_m_k": 0.124, "along_x_y_and_z_at_300_k_w_per_m_k": [0.14, 0.115, 0.117], "by_temperature_w_per_m_k": {"100 K": 0.117, "150 K": 0.121, "200 K": 0.123, "250 K": 0.123, "300 K": 0.124, "400 K": 0.124, "500 K": 0.124, "600 K": 0.125}, "notes_on_the_results": {"cautions": ["In this cell, some interpolated modes away from Γ are imaginary, and are left out.", "In this cell, halving or doubling the Gaussian changes the value at 100 K by 10%.", "Its response to a field was very uneven, or off by over 10% by the program's estimate, so it was run again without the field."]}}, "notes_on_the_results": {"caution": ["Some or all of this glass's cells have partly unmixed, into domains about as wide as a cell. So the values can depend on the cell's size, and needn't be a uniform glass's. "]}, "run_times": ["r²SCAN+rVV10 relaxation, perturbation theory with a field and Allen–Feldman sums in our DFT code (100 atoms): 2,129 s on 16 vCPUs (AMD EPYC).", "r²SCAN+rVV10 relaxation, perturbation theory and Allen–Feldman sums in our DFT code (100 atoms): 2,412 s on 16 vCPUs (AMD EPYC)."]}